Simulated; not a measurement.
{"formula": "CaCuP2O7", "space_group": "P2_1/c", "property": "the electronic and static permittivities, Born charges and optical vibrations at Γ", "method": {"name": "the dielectric response, starting from the crystal as relaxed in PBE0", "program": "our DFT code", "run_in": "PBE0", "as_run": ["Our DFT code calculated the response to a field and the vibrations at Γ by perturbation theory in PBE0, for the relaxed crystal, in its magnetic order. The force constants come from a coarser k-mesh than usual, on which soft polar vibrations come out too soft."], "by_quantity": ["birefringence: PBE0, of the electrons alone, at long wavelengths; in size", "refractive index: PBE0, of the electrons alone, at long wavelengths"], "in_general": "Perturbation theory gives the electronic permittivity and, except in most magnets, the Born charges. Where it can't take the ground state's functional, another stands in. Harmonic vibrations give the ions' part. Against measurements, r²SCAN's electronic permittivity was typically 5% off (HSE06's 2%), at worst 31% high or 66% low, and the top frequency 3%. Across 120 crystals, r²SCAN's static permittivity was typically 4% off below 20, and 21% above. Our DFT code gives the electrons' response and force constants. A repeat uses VASP. Our own scripts take slopes where runs give only forces or Berry phases, impose symmetry and sum rules, find the modes, and apply Gonze and Lee's formulas."}, "notes": ["Our DFT code calculated the response to a field and the vibrations at Γ by perturbation theory in PBE0, for the relaxed crystal, in its magnetic order. The force constants come from a coarser k-mesh than usual, on which soft polar vibrations come out too soft."], "structure": {"cell": {"a": 5.244, "b": 8.075, "c": 13.337, "beta": 111.1}, "sites": [["Ca", "4e", 0.0166, 0.1817, 0.2274], ["Cu", "4e", 0.3157, 0.6405, 0.6104], ["P", "4e", 0.3259, 0.2029, 0.0168], ["P", "4e", 0.4162, 0.0275, 0.6672], ["O", "4e", 0.1135, 0.1923, 0.9057], ["O", "4e", 0.1868, 0.0434, 0.7099], ["O", "4e", 0.251, 0.1015, 0.0995], ["O", "4e", 0.3162, 0.1067, 0.5505], ["O", "4e", 0.3261, 0.6205, 0.7639], ["O", "4e", 0.3796, 0.6663, 0.4734], ["O", "4e", 0.4975, 0.6491, 0.1558]], "relaxed_in": "PBE0", "starting_structure": "a measured one from the Crystallography Open Database"}, "values": {"electronic_permittivity": 2.79, "static_permittivity": 7.8, "refractive_index": 1.67, "birefringence": 0.057, "lowest_optical_vibration_at_Γ_in_cm⁻¹": 76, "highest_vibration_at_Γ_without_the_longitudinal_shift_in_cm⁻¹": 1217, "highest_vibration_at_Γ_with_the_longitudinal_shift_in_cm⁻¹": 1229}, "notes_on_the_results": {"notes": ["Electronic permittivity ε∞, with the ions held: 2.85 along b, and from 2.67 to 2.85 in the plane of a and c, with a mean of 2.79. Well below the gap and above the vibrations, the mean gives a refractive index of 1.670, and the birefringence is 0.057.", "Born charges in e, as means over directions, with their range over an element's sites: Ca +2.54, Cu +2.15, P +3.60 to +3.62, O −1.80 to −1.63.", "Static permittivity, with the ions free and the cell held: 7.76 along b, and from 7.20 to 8.33 in the plane of a and c, with a mean of 7.76. Of the 4.98 that the ions add to the mean, 0.73 comes from the vibration at 173 cm⁻¹ (kinetic energy 44% Ca, 35% O and 14% Cu) and 0.48 from that at 178 cm⁻¹ (31% O, 30% Ca, 28% Cu and 10% P). The lowest vibration that adds 0.1 or more is at 114 cm⁻¹ (45% Ca, 37% O and 12% Cu), and adds 0.11. The polar vibrations' mean frequency, weighted by what each adds and taken over inverse squares, is 199 cm⁻¹.", "Optical vibrations at Γ, without the longitudinal shift, run from 76 to 1217 cm⁻¹, and number 129. The lowest one's kinetic energy is 39% O, 23% Cu, 22% Ca and 16% P, and the highest one's 57% O and 43% P. With the field that a long polar wave brings, the highest frequency in any direction is 1229 cm⁻¹."]}, "run_times": {"this_calculation": ["Our DFT code, PBE0 DFPT Γ-point phonons with their ground state (44 atoms, 8 k-points, spin-polarised): 5.8 h on 32 vCPUs (AMD EPYC).", "Our DFT code, PBE0 single point (44 atoms, 12 k-points, spin-polarised): 2.0 min on 16 vCPUs (Intel Xeon).", "Our DFT code, PBE0 DFPT permittivity and Born charges with their ground state (44 atoms, 12 k-points, spin-polarised): 38 min on 32 vCPUs (AMD EPYC).", "Together these used 208 vCPU-hours."]}}